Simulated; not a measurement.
{"title": "On fluorinated α-Al₂O₃(0001), with 10.2 F per nm², one Al atom takes 3 I in exchange for the surface's halide", "sort": "ligand exchange", "process": "A model of a step in thermal atomic layer etching. Materials and reagents are varied systematically, so this pair needn't be a known or workable etch.", "surface": "fluorinated α-Al₂O₃(0001), with 10.2 F per nm². The reacting atom is one of the top Al atoms, chosen for its bonds to F. As prepared it has 2 O and 2 F as neighbours, of which 1 F is terminal. But the starting surface here is a rebuilt form that a search found, 0.97 eV below the prepared one in r²SCAN+rVV10, in which the Al atom has moved 5.5 Å and has 3 F and 3 O as neighbours.", "notation": "Each energy is that of its equation's right side less the left, so it's negative where energy is released. What isn't in square brackets is a gas.", "series": [{"series": "On fluorides and fluorinated surfaces, a metal atom takes 3 I in exchange for the surface's halide", "what_changes": "the surface", "here": "fluorinated α-Al₂O₃(0001), with 10.2 F per nm²"}, {"series": "On surfaces of Al₂O₃ that end in a halide, a metal atom takes 3 I in exchange for the surface's halide", "what_changes": "the face or the site", "here": "fluorinated α-Al₂O₃(0001), with 10.2 F per nm²"}, {"series": "On fluorinated α-Al₂O₃(0001), with 10.2 F per nm², one Al atom takes 3 of an anionic ligand in exchange for the surface's halide", "what_changes": "the ligand", "here": "I"}, {"series": "On fluorinated α-Al₂O₃(0001), with 10.2 F per nm², one Al atom takes one I after another", "what_changes": "their number", "here": 3}, {"series": "On fluorides and fluorinated surfaces, a metal atom takes as many I as its valence", "what_changes": "the surface", "here": "fluorinated α-Al₂O₃(0001), with 10.2 F per nm²"}], "method": {"slab": "The slab was cut from the bulk crystal, with 4 Al–O₃–Al layers, of which the lowest is held. Some of the top layer's O were each exchanged for two F, at places that were sought with the learned potential PET-MAD and ranked in r²SCAN+rVV10. Its back has the same ending, which is held too. For this record DFT relaxed all but the 42 held atoms of the slab's 154 (Al₅₆O₇₀F₂₈), in a periodic cell of 12.58 by 12.58 Å at 120° (1.37 nm²) that is 30 Å high.", "dft": "Plane-wave PAW DFT in our DFT code, with a cutoff of 570 eV (around which the plane waves fade out), the Γ point alone, Gaussian smearing of 0.02 eV and a dipole correction. Each gas is one molecule in a box, at the same cutoff. Structures were converged on r²SCAN+rVV10's own forces, to 0.03 eV/Å unless a doubt says otherwise, by our optimiser, in which a learned potential only chooses the next point. Each energy is then a single point with a search for lower electronic states, magnetic ones included. The values in HSE06-D3(BJ), rev-vdW-DF2, RPBE and ωB97M-V are such single points on r²SCAN+rVV10's structures, and not those methods' own minima or saddles. RPBE has no dispersion term, so can put a state that dispersion binds, as it does a large adsorbed molecule, far too high.", "search": "Each changed surface was searched with the potential PET-MAD-S 1.6, learned from r²SCAN without spin, with D3(BJ) added, in 432 to 672 relaxations from random starts, short hot dynamics, ligands placed anew and hops of anions. Only forms in which every ligand is whole and bonded to the reacting atom, and no other metal atom has moved by over 1.6 Å, were counted. Those counts include a deeper search, from new starts and with more moves of anions, for the starting surface, the surface with 2 I on its Al atom and 2 F fewer, the surface with 3 I on its Al atom and 3 F fewer and the surface without its Al atom and 3 F. The prepared surface stays the start unless DFT puts another form over 0.1 eV lower. For the surface with 3 I on its Al atom and 3 F fewer, DFT also relaxed a form that was found from another start. A further search began from a form of the state before that DFT had relaxed. The vacancy was also searched without the limit on moves, which found nothing over 0.1 eV below the given form. More starts were then made from these states' forms and their relatives' (with other ligands, or more or fewer, on this slab or a like one), and most were first relaxed and ranked with a second learned potential. Such a start led DFT to the given form of [the starting surface] and [the surface without its Al atom and 3 F]. This record's counts and times leave out that ranking, and the starts that weren't kept. Molecules' shapes and spins were searched with the learned potential OrbMol-v2. DFT relaxed the lowest one or few of each, and its own lowest is given. A lower form may exist."}, "known_errors": ["This sort missed our check against the temperatures at which chlorosilanes and TiCl₄ begin to etch fluoride powders, which tests only an order. Over 17 cases, the energy of an atom's whole removal from one flat face in r²SCAN+rVV10 put 28 of 38 like pairs (74%) in the measured order, where the mark was 75% and chance gives 50%. Those cases rest on seven slabs, and no other ligand or sort of surface was tested.", "A search with twice the effort and another seed led DFT to a form of one of the changed surfaces over 0.1 eV lower in 11 of 46 repeated cases (by up to 1.33 eV). Those repeats were made without any deeper search. On halides, slabs with 1.5 to 2.1 times the atoms changed 12 cases' energies by 0.076 eV on average (2.1% of their mean size), and by at most 0.22. VASP, on the same structures and where it found the same total moments, changed 26 cases' energies by 0.035 eV on average (1.3% of their mean size), and by at most 0.18. A finer k-mesh changed 24 cases' energies by 0.007 eV on average (0.2% of their mean size), and by at most 0.08.", "With two or more ligands on the atom, one search alone can miss a far lower form. ", "Molecules and crystals passed our check of the changes between like cases, against measured or tabulated enthalpies, which include the vibrations that these energies lack. r²SCAN+rVV10's mean errors, with their shares of the enthalpies' mean size, were 0.17 eV (5%) for 19 sublimations of halides, 0.10 eV (9%) for 13 gaseous dimers and adducts, 0.31 eV (33%) for 9 gas reactions that each exchange two to four F for Cl (half of it from InF₃ alone) and 0.33 eV (35%) for 4 reactions that form gaseous acetylacetonates. In the first two groups its values mostly lie above the enthalpies. On r²SCAN+rVV10's structures the four shares were 4, 8, 50 and 52% in HSE06-D3(BJ); 11, 10, 39 and 46% in rev-vdW-DF2; 43, 42, 41 and 53% in RPBE; 4, 5, 35 and 24% in ωB97M-V.", "Energies are electronic ones, extrapolated to no smearing, with no zero-point, thermal or entropy terms and no spin–orbit coupling. They hold for this slab and coverage, and the slab's size wasn't varied for this case.", "These are differences between minima. No barrier was calculated, nor any decomposition of the ligands, and each gas is the one written molecule, though some would condense or form larger ones."], "values": [{"quantity": "energy to take up the last ligand from its acid", "definition": "[the surface with 2 I on its Al atom and 2 F fewer] + HI → [the surface with 3 I on its Al atom and 3 F fewer] + HF", "eV": {"r²SCAN+rVV10": 0.92, "HSE06-D3(BJ)": 0.57, "rev-vdW-DF2": 0.84, "RPBE": 0.92, "ωB97M-V": 0.82}, "agreement": "The 4 methods with dispersion agree on the sign, and span 0.35 eV, or 38% of r²SCAN+rVV10's value. RPBE, without dispersion, has the same sign as r²SCAN+rVV10."}, {"quantity": "energy for the atom to leave with its ligands", "definition": "[the surface with 3 I on its Al atom and 3 F fewer] → [the surface without its Al atom and 3 F] + AlI₃", "eV": {"r²SCAN+rVV10": 3.58, "HSE06-D3(BJ)": 4.03, "rev-vdW-DF2": 3.25, "RPBE": 1.85, "ωB97M-V": 3.63}, "agreement": "The 4 methods with dispersion agree on the sign, and span 0.78 eV, or 22% of r²SCAN+rVV10's value. RPBE, without dispersion, has the same sign as r²SCAN+rVV10."}, {"quantity": "energy for the atom to leave as its plain halide", "definition": "[the starting surface] → [the surface without its Al atom and 3 F] + AlF₃", "eV": {"r²SCAN+rVV10": 4.46, "HSE06-D3(BJ)": 4.29, "rev-vdW-DF2": 3.89, "RPBE": 2.86, "ωB97M-V": 4.3}, "agreement": "The 4 methods with dispersion agree on the sign, and span 0.57 eV, or 13% of r²SCAN+rVV10's value. RPBE, without dispersion, has the same sign as r²SCAN+rVV10."}, {"quantity": "energy of the whole removal from this site", "definition": "[the starting surface] + 3 HI → [the surface without its Al atom and 3 F] + AlI₃ + 3 HF", "eV": {"r²SCAN+rVV10": 5.41, "HSE06-D3(BJ)": 4.85, "rev-vdW-DF2": 4.9, "RPBE": 3.69, "ωB97M-V": 5.27}, "agreement": "The 4 methods with dispersion agree on the sign, and span 0.56 eV, or 10% of r²SCAN+rVV10's value. RPBE, without dispersion, has the same sign as r²SCAN+rVV10."}, {"quantity": "dimerisation energy of the product", "definition": "2 AlI₃ → (AlI₃)₂", "eV": {"r²SCAN+rVV10": -1.13, "HSE06-D3(BJ)": -1.3, "rev-vdW-DF2": -1.01, "RPBE": -0.63, "ωB97M-V": -1.14}, "agreement": "The 4 methods with dispersion agree on the sign, and span 0.29 eV, or 26% of r²SCAN+rVV10's value. RPBE, without dispersion, has the same sign as r²SCAN+rVV10."}, {"quantity": "energy to take up the last ligand from another reagent", "definition": "[the surface with 2 I on its Al atom and 2 F fewer] + SiI₄ → [the surface with 3 I on its Al atom and 3 F fewer] + SiFI₃", "eV": {"r²SCAN+rVV10": 0.35, "HSE06-D3(BJ)": 0.19, "rev-vdW-DF2": 0.33, "RPBE": 0.43, "ωB97M-V": 0.24}, "agreement": "The 4 methods with dispersion agree on the sign, and span 0.16 eV, or 46% of r²SCAN+rVV10's value. RPBE, without dispersion, has the same sign as r²SCAN+rVV10."}, {"quantity": "energy of the whole removal from this site by that reagent", "definition": "[the starting surface] + 3 SiI₄ → [the surface without its Al atom and 3 F] + AlI₃ + 3 SiFI₃", "eV": {"r²SCAN+rVV10": 3.7, "HSE06-D3(BJ)": 3.73, "rev-vdW-DF2": 3.4, "RPBE": 2.24, "ωB97M-V": 3.54}, "agreement": "The 4 methods with dispersion agree on the sign, and span 0.33 eV, or 9% of r²SCAN+rVV10's value. RPBE, without dispersion, has the same sign as r²SCAN+rVV10."}], "notes": ["In the search for the surface with 2 I on its Al atom and 2 F fewer, the learned potential met a form 0.17 eV below its own lowest, in which a ligand was no longer bonded to the reacting atom, and which DFT didn't calculate. That form was passed over, so the state may be metastable.", "In the search for the surface with 3 I on its Al atom and 3 F fewer, the learned potential met a form 0.39 eV below the given one, in which a ligand was no longer bonded to the reacting atom, and which DFT didn't calculate. That form was passed over, so the state may be metastable.", "With 3 I, 1 of the surface's own F has gone to a new site, and that state's energy includes this, on which the methods can differ much.", "With 3 I, a ligand is mainly bonded to a neighbouring Al atom."], "states": {"about": "All of these are r²SCAN+rVV10's, unless a key names another method. An atom's number is its place in the cell, and a bonded neighbour is any atom within about 1.3 times the sum of the covalent radii. A slab's gap and edges are those of the whole thin slab at its k-points, surface states and underside included, so they aren't the material's own. Where a molecule has no bound empty level, its LUMO is a state of its box. The dipole is the whole cell's, and is positive where its positive end is on top. Numbers differ from state to state. Positions are those of the reacting atom, its ligands and their bonded neighbours, or of the atoms around a vacancy, with the vacuum along +z.", "each": [{"state": "the starting surface", "formula": "Al₅₆O₇₀F₂₈", "other_starts_relaxed_by_dft_lie_higher_by_eV": [0.2, 0.27, 0.4, 0.97], "bonded_neighbours_Å": {"Al144": "F136 1.73, F149 1.85, F150 1.91, O127 1.89, O125 1.92, O121 1.93"}, "bonds_that_tie_it_to_the_surface_Å": {"Al144": [1.73, 1.85, 1.89, 1.91, 1.92, 1.93]}, "bader_charges_e": {"Al144": 2.62}, "gap_eV": {"r²SCAN+rVV10": 5.84, "HSE06-D3(BJ)": 6.89}, "band_edges_from_the_vacuum_eV": {"r²SCAN+rVV10": {"highest_filled": -8.89, "lowest_empty": -3.05}, "HSE06-D3(BJ)": {"highest_filled": -9.8, "lowest_empty": -2.9}}, "dipole_e_Å": 0.89, "positions_Å": "O121 10.51 3.51 14.92; O125 9.64 1.13 14.73; O127 12.09 1.51 14.76; F136 9.49 2.67 16.96; Al144 10.77 1.96 16.04; F149 10.54 0.27 16.77; F150 12.40 2.51 16.88"}, {"state": "the surface with 2 I on its Al atom and 2 F fewer", "formula": "Al₅₆O₇₀I₂F₂₆", "other_starts_relaxed_by_dft_lie_higher_by_eV": [0.04, 0.24, 0.3, 0.57, 2.25, 2.25, 2.34, 2.84], "bonded_neighbours_Å": {"Al144": "F136 1.75, O127 1.86, O121 1.89, O125 1.91, I153 2.87, I154 2.90"}, "bonds_that_tie_it_to_the_surface_Å": {"Al144": [1.75, 1.86, 1.89, 1.91]}, "ligands'_bonds_to_metal_atoms_Å": ["I: I153–Al144 2.87, I153–Al145 2.54", "I: I154–Al143 2.53, I154–Al144 2.90"], "rise_from_its_starting_place_Å": 0.03, "bader_charges_e": {"Al144": 2.53, "I153": -0.71, "I154": -0.72, "sum over the ligands": -1.43}, "gap_eV": {"r²SCAN+rVV10": 5.24, "HSE06-D3(BJ)": 5.88}, "dipole_e_Å": 1.23}, {"state": "the surface with 3 I on its Al atom and 3 F fewer", "formula": "Al₅₆O₇₀I₃F₂₅", "other_starts_relaxed_by_dft_lie_higher_by_eV": [0.65, 0.81, 0.89, 4.52, 4.73], "bonded_neighbours_Å": {"Al143": "O127 1.81, O121 1.90, O125 2.08, I153 2.58, I152 2.77"}, "bonds_that_tie_it_to_the_surface_Å": {"Al143": [1.81, 1.9, 2.08]}, "ligands'_bonds_to_metal_atoms_Å": ["I: I152–Al142 2.56, I152–Al143 2.77", "I: I153–Al143 2.58, I153–Al144 2.94", "I: I154–Al140 2.45, I154–Al143 3.32"], "rise_from_its_starting_place_Å": 0.1, "bader_charges_e": {"Al143": 2.42, "I152": -0.72, "I153": -0.7, "I154": -0.71, "sum over the ligands": -2.13}, "gap_eV": {"r²SCAN+rVV10": 4.18, "HSE06-D3(BJ)": 4.77}, "band_edges_from_the_vacuum_eV": {"r²SCAN+rVV10": {"highest_filled": -7.43, "lowest_empty": -3.25}, "HSE06-D3(BJ)": {"highest_filled": -7.9, "lowest_empty": -3.13}}, "dipole_e_Å": 1.08, "positions_Å": "O121 10.52 3.49 14.91; O125 9.68 1.17 14.83; O127 12.24 1.41 15.03; Al140 8.88 4.07 15.49; Al142 9.85 -0.58 15.33; Al143 10.99 2.12 16.14; Al144 13.91 1.25 15.90; I152 10.30 0.01 17.78; I153 12.73 3.28 17.66; I154 8.85 3.90 17.93"}, {"state": "HI", "formula": "HI", "bonded_neighbours_Å": {"H1": "I2 1.61"}, "bader_charges_e": {"H1": -0.06, "I2": 0.06}}, {"state": "HF", "formula": "HF", "bonded_neighbours_Å": {"H1": "F2 0.92"}, "bader_charges_e": {"H1": 0.72, "F2": -0.72}}, {"state": "the surface without its Al atom and 3 F", "formula": "Al₅₅O₇₀F₂₅", "other_starts_relaxed_by_dft_lie_higher_by_eV": [0.55, 0.56, 0.66, 0.76, 0.76, 0.93], "bonded_neighbours_Å": {"O125": "Al143 1.69, Al119 1.81, Al106 1.92", "O127": "Al144 1.74, Al113 1.78, Al106 1.87", "O121": "Al141 1.74, Al117 1.78, Al106 1.86", "Al141": "F147 1.64, F134 1.88, O133 1.74, O121 1.74", "Al143": "O125 1.69, O120 1.70, O129 1.71", "F148": "Al144 1.64", "Al119": "O133 1.77, O125 1.81, O88 1.90, O101 1.94, O98 2.00, F136 1.81", "F136": "Al119 1.81, Al110 1.83"}, "gap_eV": {"r²SCAN+rVV10": 5.66, "HSE06-D3(BJ)": 6.65}, "dipole_e_Å": 0.97, "positions_Å": "Al119 8.04 1.61 13.92; O121 10.47 3.60 14.77; O125 9.54 1.13 14.81; O127 12.18 1.55 14.78; F136 6.96 0.37 14.67; Al141 8.96 3.99 15.53; Al143 9.84 -0.53 15.00; F148 13.44 2.67 17.14"}, {"state": "AlI₃", "formula": "AlI₃", "bonded_neighbours_Å": {"Al1": "I3 2.45, I2 2.45, I4 2.45"}, "bader_charges_e": {"Al1": 2.18, "I2": -0.73, "I3": -0.73, "I4": -0.73}, "homo_lumo_gap_eV": {"r²SCAN+rVV10": 4.54, "HSE06-D3(BJ)": 5.02}, "positions_Å": "Al1 8.17 7.97 7.52; I2 6.05 7.18 6.57; I3 8.52 7.92 9.95; I4 9.94 8.81 6.05"}, {"state": "AlF₃", "formula": "AlF₃", "bonded_neighbours_Å": {"Al1": "F4 1.63, F3 1.63, F2 1.63"}, "bader_charges_e": {"Al1": 2.6, "F4": -0.87}}, {"state": "(AlI₃)₂", "formula": "Al₂I₆", "bonded_neighbours_Å": {"Al1": "I3 2.47, I4 2.47, I2 2.67, I6 2.67", "Al5": "I8 2.47, I7 2.47, I6 2.67, I2 2.67"}, "bader_charges_e": {"Al1": 2.21, "Al5": 2.21, "I8": -0.73}}, {"state": "SiI₄", "formula": "SiI₄", "bonded_neighbours_Å": {"Si1": "I5 2.44, I3 2.44, I2 2.44, I4 2.44"}, "bader_charges_e": {"Si1": 2.04, "I5": -0.51}}, {"state": "SiFI₃", "formula": "SiI₃F", "bonded_neighbours_Å": {"Si1": "F2 1.58, I5 2.42, I3 2.42, I4 2.42"}, "bader_charges_e": {"Si1": 2.5, "F2": -0.87, "I5": -0.54}}]}, "run_times": ["r²SCAN+rVV10 relaxation in our DFT code, with the learned potential PET-MAD choosing the steps, 44 runs (150 to 154 atoms): 54 to 509 s each on 16 vCPUs (AMD EPYC, AMD EPYC 9755, Intel Xeon, Intel Xeon 6975P-C).", "r²SCAN+rVV10 single point in our DFT code, with a search for lower electronic states, 43 runs (150 to 154 atoms): 54 to 336 s each on 16 vCPUs (AMD EPYC, AMD EPYC 9755, Intel Xeon, Intel Xeon 6975P-C).", "search for low forms with the learned potential PET-MAD and D3(BJ), 15 runs (150 to 154 atoms): 790 to 7,473 s each on 16 vCPUs (AMD EPYC, Intel Xeon).", "search for low forms with the learned potential PET-MAD and D3(BJ), 2 runs (154 atoms): 2,964 to 3,187 s each on 32 vCPUs (AMD EPYC, Intel Xeon).", "rev-vdW-DF2 single point in our DFT code, with a search for lower electronic states, 5 runs (150 to 154 atoms): 53 to 118 s each on 16 vCPUs (AMD EPYC, AMD EPYC 9755, Intel Xeon).", "RPBE single point in our DFT code, with a search for lower electronic states, 5 runs (150 to 154 atoms): 49 to 79 s each on 16 vCPUs (AMD EPYC, AMD EPYC 9755, Intel Xeon).", "HSE06-D3(BJ) single point in our DFT code, with a search for lower electronic states, 5 runs (150 to 154 atoms): 13 to 21 s each on one H100.", "ωB97M-V single point in our DFT code, with a search for lower electronic states, 5 runs (150 to 154 atoms): 32 to 36 s each on one H100.", "search for a molecule's low forms with the learned potential OrbMol-v2, 7 runs (2 to 7 atoms): 9 to 21 s each on 8 vCPUs (AMD EPYC).", "r²SCAN+rVV10 relaxation of a molecule in our DFT code, with the learned potential OrbMol-v2 choosing the steps, 7 runs (2 to 8 atoms): 12 to 28 s each on 16 vCPUs (AMD EPYC).", "r²SCAN+rVV10 single point of a molecule in our DFT code, with a search for lower electronic states, 6 runs (2 to 5 atoms): 29 to 56 s each on 8 vCPUs (AMD EPYC).", "rev-vdW-DF2 single point of a molecule in our DFT code, with a search for lower electronic states, 6 runs (2 to 5 atoms): 18 to 25 s each on 8 vCPUs (AMD EPYC).", "RPBE single point of a molecule in our DFT code, with a search for lower electronic states, 6 runs (2 to 5 atoms): 9 to 13 s each on 8 vCPUs (AMD EPYC).", "HSE06-D3(BJ) single point of a molecule in our DFT code, with a search for lower electronic states, 3 runs (2 to 4 atoms): 19 to 23 s each on 8 vCPUs (AMD EPYC).", "ωB97M-V single point of a molecule in our DFT code, with a search for lower electronic states, 3 runs (2 to 4 atoms): 63 to 90 s each on 8 vCPUs (AMD EPYC).", "HSE06-D3(BJ) single point of a molecule in our DFT code, with a search for lower electronic states (4 atoms): 15 s on one H100.", "ωB97M-V single point of a molecule in our DFT code, with a search for lower electronic states, 4 runs (4 to 8 atoms): 18 to 21 s each on one H200.", "r²SCAN+rVV10 single point of a molecule in our DFT code, with a search for lower electronic states (8 atoms): 33 s on 16 vCPUs (AMD EPYC).", "rev-vdW-DF2 single point of a molecule in our DFT code, with a search for lower electronic states (8 atoms): 19 s on 16 vCPUs (AMD EPYC).", "RPBE single point of a molecule in our DFT code, with a search for lower electronic states (8 atoms): 15 s on 16 vCPUs (AMD EPYC).", "HSE06-D3(BJ) single point of a molecule in our DFT code, with a search for lower electronic states, 3 runs (5 to 8 atoms): 11 to 17 s each on one H200."]}